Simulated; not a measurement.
{"fragment": "SiH3SiH2", "formula": "Si2H5", "covered_by": "Cl*, 6 in the cell, or 5.3 a nm²", "face": "Mo(110)", "about": "Part of a network of reactions for the thermal atomic layer deposition of Mo on itself. The slab was cut from the crystal at rev-vdW-DF2's lattice (a = 3.149 Å), and is 6.7 Å thick, with its lowest 50% of atoms held. In rev-vdW-DF2's tests of this slab with Cl, CO and an adatom, a finer k-mesh than the energies' moved an energy of adsorption by up to 0.03 eV (1.5%), a wider cell (where the site was the same) by 0.02 eV (0.8%), and more held layers by 0.02 eV (0.9%), where the percentages are of those energies' mean size. ", "method": "Plane-wave PAW DFT in our DFT code. rev-vdW-DF2 made the structures and vibrations, from starts that learned potentials proposed, and r²SCAN+rVV10, optB88-vdW and RPBE are single points on those structures. optB88-vdW is close kin to rev-vdW-DF2, so their agreement shows little. RPBE has no dispersion, so it binds large fragments too weakly, to the slab and to each other. A star marks what is adsorbed. Energies are electronic, with no zero-point energy unless they say so. PET-MAD ran with D3 dispersion. The slab is Mo64, with its lowest 32 atoms held, in a cell of 1.12 nm² by 22.5 Å, with a dipole correction. Its k-mesh is 2×2 shifted for structures and 3×3 for energies, which are extrapolated from a Gaussian smearing of 0.2 eV. Each energy had a search for lower electronic states. rev-vdW-DF2's also tested for a magnet, and the other methods have spin only where it found one. In a bond or a structure the slab's atoms are marked (s) and the layer's (l), and z is from the slab's highest atom under the layer alone. Atoms count as bonded within 1.22 times the sum of their covalent radii plus 0.1 Å, and hollows of different stacking aren't told apart. Wavenumbers are with the slab held still, so by the reduced mass the stretch of a bond to one of its atoms is too low, by up to about half where that atom is much the lighter. The layer is held still too, so the stretch of a heavy atom's bond to one of its light atoms can be several times too low. The layer's copies are spectators, and whatever the equation names is added to them. Every structure has that same count, which stay whole on the slab but are arranged anew, and its energy is taken against the layer alone, as its own search arranged it, which needn't be the lowest way. What is added can squeeze the spectators into the rest of a small cell, which can cost more than on a wide face at this coverage. Only a metal atom that is added, bare or in a complex, may bond to spectators, and not if one of its ligands is their like. Any other bond to one counts as another species, and so as another step. Whether such a layer would form, or last at a process's temperature, isn't tested here.", "the_layer_alone_in_rev-vdW-DF2": {"copies_by_their_bonds": {"Cl to 3 Mo": 6}}, "known_errors": ["Against 9 binding energies of H, O and small molecules on Ru, Rh and Ir, derived from measurements, the mean absolute error was 0.33 eV (29% of the mean size) in rev-vdW-DF2, 0.49 (43%) in r²SCAN+rVV10, 0.33 (29%) in optB88-vdW and 0.29 (25%) in RPBE. In rev-vdW-DF2, all of them were too strong. RPBE's error is mostly that of NH₃ and two alkanes, which it binds too weakly or not at all. In rev-vdW-DF2, 7 differences between them of over 0.2 eV (0.61 on average) were 25% off, and 100% had the right sign. So rev-vdW-DF2 missed our pass mark (0.2 eV and 25%, with differences under 50% off and 85% right in sign). Trends between faces are barely tested. No measured case had a halogen, a precursor or a large ligand, or was on Mo or a compound.", "That check is of clean faces. Among spectators only two values were checked, water's binding among O on Ru and CO's barrier to burning among O on Rh (with 0.44 of a layer, against the measured 0.5), and the mean absolute error was 0.18 eV (20% of the mean size) in rev-vdW-DF2, 0.33 (37%) in r²SCAN+rVV10, 0.18 (21%) in optB88-vdW and 0.27 (30%) in RPBE. These are too few for a pass.", "A lower arrangement may exist. A fragment that is no step's reactant has seldom had such a start.", "Of 161 random states and tops on covered faces, a search twice as long from another seed found one lower by over 0.1 eV for 29 (18%), by 1.12 eV at most, and only a higher one for 25. It found one for 1 of the 2 that had none.", "In 14 random cases with no spin in the narrower cells, VASP's r²SCAN+rVV10 gave the saddles' heights over their two ends within 0.008 eV of this program's on average (1.0% of their mean size), and 0.04 eV at worst."], "search": "The learned potential PET-MAD relaxed 56 starts, and then 32 changes to the lowest. Some were set aside, as it broke up (18 starts); it bonded to a spectator (1 start). Another learned potential relaxed the lowest again. DFT relaxed 6 of the proposed structures.", "reaction": "2 SiH4(g) → SiH3SiH2* + 1.5 H2(g)", "its_energy_eV": {"covered": {"rev-vdW-DF2": -1.93, "r²SCAN+rVV10": -2.19, "optB88-vdW": -1.55, "RPBE": -0.54, "range": "1.65 eV, 106% of their mean size (0.64 eV without RPBE)", "signs": "agree"}, "clean": {"rev-vdW-DF2": -2.25, "r²SCAN+rVV10": -2.47, "optB88-vdW": -2.1, "RPBE": -1.59}}, "rise_from_the_clean_face_eV": {"rev-vdW-DF2": 0.31, "r²SCAN+rVV10": 0.28, "optB88-vdW": 0.54, "RPBE": 1.06, "range": "0.78 eV, 142% of their mean size (0.26 eV without RPBE)", "signs": "agree"}, "in_rev-vdW-DF2": {"bonded": "Si to 3 Mo (×2); H to 1 Mo (×3); H to 2 Mo", "bonded_on_the_clean_face": "Si to 3 Mo; H to 1 Mo (×2)", "bonds_to_the_slab_Å": {"Si1–Mo(s)": [2.6, 2.65, 2.75], "H2–Mo(s)": [1.87], "H3–Mo(s)": [1.89, 2.03], "Si4–Mo(s)": [2.53, 2.54, 2.59], "H5–Mo(s)": [1.85], "H7–Mo(s)": [1.87]}, "own_bonds_Å": {"Si1–H2": 1.66, "Si1–H3": 1.85, "Si1–Si4": 2.82, "Si4–H5": 1.71, "Si4–H6": 1.49, "Si4–H7": 1.68}, "bader_charge_e": -0.9, "bader_charges_e": {"Si1": 0.43, "H2": -0.53, "H3": -0.43, "Si4": 1.3, "H5": -0.51, "H6": -0.61, "H7": -0.55}, "work_function_eV": {"the_layer_alone": 4.61, "with_it": 4.79}, "wavenumbers_cm-1": "144 169 187 217 247 329 467 487 566 583 607 660 785 1101 1177 1217 1240 1356 1434 1463 2136", "to_the_nearest_spectators_Å": ["H5–Cl(l) 3.08", "H7–Cl(l) 3.32", "Si4–Cl(l) 3.74"], "structure_Å": "Si1 0.00 0.00 2.00; H2 -0.23 -1.61 1.71; H3 1.72 -0.30 1.39; Si4 -0.78 2.70 1.84; H5 -1.99 3.90 1.72; H6 -0.80 2.66 3.33; H7 0.60 3.65 1.74; Mo(s) 1.61 0.99 0.01; Mo(s) -0.31 -1.50 -0.15; Mo(s) -1.15 1.08 -0.07; Mo(s) 2.47 -1.53 -0.03; Mo(s) 0.63 3.64 -0.13; Mo(s) -2.07 3.68 -0.12; Cl(l) -4.61 5.52 1.85; Cl(l) 1.49 6.84 1.85; Cl(l) -4.49 2.30 2.10"}, "doubts": ["Some of these results are doubtful; see the notes after them."], "notes_on_the_results": {"doubts": ["In rev-vdW-DF2 5 of 6 starts of SiH3SiH2* didn't stay as they were. The lowest of those became SiH3* + SiH2*, 0.63 eV below the given state, which may be short-lived."]}, "run_times": ["a search for a fragment's layers with the learned potential PET-MAD (80 atoms): 1,005 s on 16 vCPUs (AMD EPYC).", "anneals by molecular dynamics, and relaxations with a learned potential, and not DFT (70 atoms): 75 s on one shared H100.", "relaxations with a learned potential, and not DFT, 2 runs (70 to 77 atoms): 1 to 2 s each on one shared H100.", "rev-vdW-DF2 relaxation of a slab in our DFT code, 11 runs (70 to 77 atoms): 36 to 192 s each on 16 vCPUs (AMD EPYC, Intel Xeon, Intel Xeon 6975P-C).", "rev-vdW-DF2 single point on a slab in our DFT code, with a search for lower electronic states, 3 runs (70 to 77 atoms): 20 to 239 s each on 16 vCPUs (AMD EPYC).", "a search for a fragment's poses with the learned potential PET-MAD (71 atoms): 104 s on 16 vCPUs (AMD EPYC).", "a search for a fragment's poses among spectators with the learned potential PET-MAD (77 atoms): 211 s on 16 vCPUs (AMD EPYC).", "r²SCAN+rVV10 single point on a slab in our DFT code, with a search for lower electronic states, 2 runs (70 to 77 atoms): 107 to 149 s each on 16 vCPUs (AMD EPYC).", "optB88-vdW single point on a slab in our DFT code, with a search for lower electronic states, 2 runs (70 to 77 atoms): 40 to 46 s each on 16 vCPUs (AMD EPYC).", "RPBE single point on a slab in our DFT code, with a search for lower electronic states, 2 runs (70 to 77 atoms): 29 to 37 s each on 16 vCPUs (AMD EPYC).", "rev-vdW-DF2 force constants of an adsorbate by finite differences in our DFT code, 2 runs (77 atoms): 184 to 253 s each on 16 vCPUs (AMD EPYC)."]}